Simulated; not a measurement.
{"formula": "TiV5Mo2", "space_group": "I4/mmm", "property": "magnetic ground state among collinear orders", "method": {"name": "r²SCAN", "program": "dft", "known_error": "On metals of V to Ni other than oxides and halides in our tests, it told rightly whether a magnet has a net moment or is an antiferromagnet in 82 of 96, made strong magnets' net moments 14% too large on average, and gave moments to 13 of 22 that have no magnetic order. Its competing phases and elements may have used any of our builds. Put on one zero, their energies agreed within 0.13 meV per atom in nine of ten, but about one magnetic run in fifty ended in another state."}, "notes": ["The moments are spins alone, and a site's is that within a sphere whose radius is about 0.4 of its atom's shortest bond.", "A label such as V1 counts that element's sites, in the structure's order.", "Moments that are too large can reverse the polarisation's sign, as they do in iron.", "In our tests r²SCAN made most magnetic metals' net moments too large, a few by over half. A weak moment can be several times too large, and even a large one may not be real."], "caution": "Some of these results are doubtful; see the notes after them.", "structure": {"cell": {"a": 6.106, "c": 6.126}, "sites": [["Ti", "2a", 0, 0, 0], ["V", "2b", 0, 0, 0.5], ["V", "8f", 0.25, 0.25, 0.25], ["Mo", "4c", 0, 0.5, 0]], "relaxed_in": "r²SCAN", "starting_structure": "a calculated one from the Alexandria database"}, "values": {"magnetic_order": "ferromagnetic", "kind_of_order_is_decided_in_this_method": true, "net_moment_μB_per_formula_unit": 2.97, "magnetisation_T": 0.3, "site_moments_μB": {"Ti": 0.57, "V1": -0.05, "V2": 0.58, "Mo": -0.2}, "spin_polarisation_at_fermi_level_percent": -17, "list_of_orders": [{"order": "spins opposed in all of the V1–V2 pairs at 2.65 Å and none of the V2–V2 pairs at 3.06 Å", "energy_meV_per_magnetic_atom": 0}, {"order": "spins opposed in half of the V1–V2 pairs at 2.65 Å and all of the V2–V2 pairs at 3.06 Å (0.1 μB on Ti)", "energy_meV_per_magnetic_atom": 15.1}, {"order": "spins opposed in 2/3 of the V2–V2 pairs at 3.06 Å (no moment on Ti and 0.4 μB on only 4/5 of the V)", "energy_meV_per_magnetic_atom": 15.4}]}, "ground_state": {"method": "r²SCAN", "program": "dft", "energy_above_hull_meV_per_atom": 45}, "notes_on_the_results": {"notes": ["By their coarse meshes of k-points, the list's energies can be several meV off.", "The polarisation is averaged over about 0.1 eV, and is negative since it favours the minority spin.", "This is the lowest state found from 19 collinear starts. The list's distances and energies, per magnetic atom, are from rougher runs with fewer k-points, on the structure relaxed from parallel spins. The list leaves out the state without moments, which lies at +17.4. The atoms that count as magnetic here are all of the Ti and 4/5 of the V."]}}